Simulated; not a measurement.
{"formula": "MnAu6Sn", "space_group": "C2/m", "property": "plasma frequency and Fermi velocity", "method": {"name": "r²SCAN", "program": "The DFT code and BoltzTraP2 26.3.1", "known_error": "In our tests on 28 metals, its plasma frequencies missed the measured ones by 13% in the median and were mostly too high, most of all in the magnets Fe and FeSn, at 1.7 and 2.6 times the measured."}, "notes": ["BoltzTraP2 interpolated the bands from 8798 irreducible k-points. The sums over the Fermi surface are at 300 K, without spin–orbit coupling. The plasma frequency is Drude's, unscreened. All electrons are taken to have one mean free path λ, which isn't calculated. Correlations that make electrons heavier are left out.", "These are the figures of the magnetic order that is given, and can change much with that order.", "The remaining notes are on the crystal's structure and ground state.", "A non-collinear magnetic order, of which none was calculated, may be lower.", "r²SCAN can give a metal moments that are too large, or that the real one lacks, and can choose the wrong order."], "structure": {"cell": {"a": 9.391, "b": 4.113, "c": 8.25, "beta": 115.58}, "sites": [["Mn", "2a", 0, 0, 0], ["Au", "4i", 0.2408, 0, 0.363], ["Au", "4i", 0.2588, 0, 0.8842], ["Au", "4i", 0.5018, 0, 0.7572], ["Sn", "2c", 0, 0, 0.5]], "relaxed_in": "r²SCAN", "starting_structure": "a calculated one from the Alexandria database"}, "values": {"plasma_frequency_eV": 5.81, "rms_fermi_velocity_1e5_m_per_s": 8.71, "resistivity_times_mean_free_path_1e-16_ohm_m2": 13.7, "lowest_plasma_frequency_eV": 5.37, "highest_plasma_frequency_eV": 6.05, "resistivity_times_mean_free_path_along_best_axis_1e-16_ohm_m2": 12.6, "resistivity_times_mean_free_path_along_worst_axis_1e-16_ohm_m2": 16.0, "spin_polarisation_of_current_percent": 40}, "ground_state": {"method": "r²SCAN", "program": "dft", "energy_above_hull_meV_per_atom": 47, "magnetic_order": "ferromagnetic"}, "notes_on_the_results": {"notes": ["The plasma frequency is 6.05 eV along b, 5.99 at 17° from c and 5.37 at 17° from the normal to the bc plane, with a root mean square of 5.81.", "The resistivity times λ is 12.6 × 10⁻¹⁶ Ω m² at 19° from c, 12.9 along b and 16.0 at 19° from the normal to the bc plane, with a harmonic mean of 13.7.", "The mean plasma frequency is 4.86 eV for the majority spin and 3.19 eV for the minority spin, which add in squares. In these sums the two spins have 0.15 and 0.15 states per eV and atom, with root-mean-square velocities of 10.3 and 6.79 × 10⁵ m/s. With one relaxation time, the current's spin polarisation is 40%, in favour of the majority spin."]}, "run_times": {"this_property": ["r²SCAN single point with band energies, 34 runs (8 atoms, 720 k-points, spin-polarised): from 19 s (bands at 148 k-points) to 64 s (bands at 446 k-points) on 16 vCPUs, summing to 18 min.", "BoltzTraP2, band interpolation and Boltzmann transport, 4 runs (8 atoms, 9 bands): from 17 s (404 irreducible k-points) to 62 s (3,120 irreducible k-points) on 4 vCPUs (AMD EPYC), summing to 1.9 min.", "BoltzTraP2, band interpolation and Boltzmann transport (8 atoms, 9 bands, 8,798 irreducible k-points): 4.2 min on 32 vCPUs (AMD EPYC).", "Together these used 7.2 vCPU-hours."]}}